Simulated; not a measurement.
{"formula": "SrCaMgSbAs", "space_group": "Cmc2_1", "property": "point defect", "of": {"defect": "La on Sr's site"}, "method": {"name": "HSE06 supercell at one k-point, with the atoms held where r²SCAN+rVV10 left them after a search in PBEsol, and corrected for its size", "program": "VASP 6.6.1, with our DFT code for the band gap and the permittivities, and pydefect 0.10.1 for the correction"}, "notes": ["Charges from +1 to −1 were calculated, in a supercell of 50 atoms whose images lie 11.7 Å apart. There, at one mean-value k-point, away from Γ, VASP relaxed ten defect structures with PBEsol, and then, with r²SCAN+rVV10, the best at each charge that the defect held. A relaxation stops, often at its first step in the second functional, once it is predicted to gain under 4 meV more in the first or 8 meV in the second, and that gain is counted. One that runs out of steps may have up to 50 meV left. The size correction (after Kumagai and Oba) uses a static permittivity of 13.5 to 15.1 by axis.", "Only the nearest neighbours are listed, so longer bonds may be left out.", "A shallow level's depth isn't the hybrid's own, since the model takes its mass and permittivity from the study in r²SCAN.", "The remaining notes are on the crystal's structure and ground state.", "The gap in r²SCAN+rVV10 is typically 20 to 30% too narrow, by our tests.", "With spin–orbit coupling a gap in r²SCAN+rVV10 is usually too narrow, so it needn't be nearer the real one than the gap without."], "caution": "Some of these results are doubtful; see the notes after them.", "structure": {"cell": {"a": 4.494, "b": 17.094, "c": 7.605}, "sites": [["Sr", "4a", 0, 0.2106, 0], ["Ca", "4a", 0, 0.0344, 0.3557], ["Mg", "4a", 0, 0.4036, 0.1879], ["Sb", "4a", 0, 0.4348, 0.5639], ["As", "4a", 0, 0.1676, 0.5975]], "relaxed_in": "r²SCAN+rVV10", "starting_structure": "a calculated one from the Open Quantum Materials Database"}, "values": {"host_band_gap_eV": 1.56, "stable_charges": [1, 0], "transition_levels": [{"charges": "+1/0", "above_valence_band_eV": 1.54, "below_conduction_band_eV": 0.02, "kind": "shallow donor"}]}, "ground_state": {"method": "r²SCAN+rVV10", "program": "our DFT code", "energy_above_hull_meV_per_atom": 0, "magnetic_order": "none"}, "notes_on_the_results": {"notes": ["VASP then ran HSE06 on two of the defect's structures and on the perfect cell, with the atoms held. Those are the states that were stable in r²SCAN or might become so, with any other spin that lay lowest in PBEsol but that neither of the two could hold, and the hybrid hasn't tested any other charge. The valence-band top is the perfect cell's highest level, moved by r²SCAN's step from its k-point to the true top, and the gap of 1.6 eV is HSE06's by our DFT code. These values leave out spin–orbit coupling, which narrows the ground state's gap by 0.14 eV.", "As the Fermi level rises through the gap, the defect's charge goes from +1 to 0. (+1/0) is shallow: no deeper state of its electron was found, and a hydrogen-like model with a calculated band mass of 0.33 free-electron masses binds it by roughly 0.022 eV. No negative state was found to be stable in the gap.", "Counting from the valence-band top, the study from r²SCAN+rVV10's energies, in the same gap, has (+1/0) shallow, about 0.022 eV from the conduction-band bottom by a hydrogen-like model.", "At a charge of +1, it has 3 As at 3.01 to 3.07 Å, 2 Sb at 3.30 Å and 3 Mg at 3.62 to 3.81 Å, where Sr had 3 As at 3.15 Å, 2 Sb at 3.39 Å and 3 Mg at 3.59 to 3.81 Å.", "Where La has a partly filled d or f shell, its levels are less sure, since its structures and spins come from semilocal functionals, and a hybrid too can misplace such a shell. At a charge of −1 the extra electrons spread widely from each of the search's usual starting structures that settled in PBEsol, whose conduction band lies too low. So four distorted starting structures were relaxed again at a k-point where that band lies 0.13 eV higher. None gave a settled structure with those electrons localised in the gap. A DX centre isn't ruled out."], "on_the_method": {"known_error": "Twenty donors' levels were 0.13 eV from measured ones on average, but the eight deeper than 0.1 eV were 0.3 off and the worst 1.2."}}, "run_times": {"this_property": ["Our DFT code, r²SCAN single point, 2 runs (10 atoms): 16 s (45 k-points) and 40 s (160 k-points) on 4 vCPUs (Intel Xeon).", "Our DFT code, r²SCAN single point with band energies, 2 runs (10 atoms, 45 k-points): 20 s (bands at 8 k-points) and 54 s (bands at 62 k-points) on 4 vCPUs (Intel Xeon).", "Our DFT code, HSE06 single point with band energies (10 atoms, 48 k-points, bands at 1 k-point): 2.4 min on 16 vCPUs (Intel Xeon).", "Our DFT code, r²SCAN single point with band energies (10 atoms, 80 k-points, bands at 4 k-points): 21 s on 4 vCPUs (Intel Xeon).", "Our DFT code, r²SCAN DFPT Γ-point phonons, permittivity and Born charges with their ground state (10 atoms, 80 k-points, further k-points of its own for the field's response): 56 s on 16 vCPUs (AMD EPYC).", "pydefect, finite-size charge corrections, 11 runs: 2 to 3 s each on 4 vCPUs, summing to 23 s.", "Its runs, timed or not, include those on the perfect crystal, and the semilocal search for the defect's structures."]}}